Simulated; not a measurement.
{"material": "Rh on AlN(10-10)", "family": "contacts to nitride semiconductors", "design": {"semiconductor": "AlN", "face": "(10-10)", "contact": "Rh"}, "name": "Rh on AlN(10-10)", "semiconductor": "AlN", "semiconductor_face": "(10-10)", "contact": "Rh", "contact_structure": "fcc", "contact_space_group": "Fm-3m", "spin": "none, so any magnetic order is left out", "terminating_element": null, "segregated_element": null, "method": "Periodic cells of alternating semiconductor and contact, each with two interfaces and its own orientation of the contact, which takes the strain. The learned potential PET-MAD chose each cell's endings and arrangement. Our DFT code then relaxed all but the semiconductor's middle in r²SCAN (PAW, 480 eV). A barrier joins r²SCAN's Fermi level to the bulk's HSE06 band edges through the electrostatic potential in that middle, with spin–orbit coupling in the valence edge. It and the interface energy are means of the cell's two interfaces. The interface energy is against the bulk semiconductor and the strained contact, whose strain energy is the learned potential's, at the chemical potentials given, and against the pure element for any added atoms. A relaxation has settled once its forces are under 0.12 eV/Å and the next step promises under 0.03 eV, or once they are under 0.35 eV/Å and two steps have gained under 0.03 eV.", "check_against_measurements": {"summary": "This method failed its comparison with measurements on such contacts. Against published electron barriers of 13 contacts on GaN and AlN, it was 1.16 eV off (root mean square), though studies of n-type and p-type layers differ by more than that among themselves. Within one study, the difference between two contacts was 1.00 eV off, which is worse than the 0.42 eV of predicting none. AlGaN₂, BN, most compounds and interface energies are unchecked. That comparison came before the search was made to favour stoichiometric faces, and a rerun of most of its cases was still worse than predicting none. The calculated gaps of GaN and AlN are 3.15 and 5.61 eV, against a measured 3.43 (Liu et al., MRS Proceedings) and 6.02 (Physical Review B 82, 075208, 2010). So these values are this method's, and aren't known to be a real contact's.", "properties": {}}, "notes": ["every interface is clean and at 0 K; the search lets the outer 3 to 4 Å of each crystal mix, which for a reactive metal can take up most or all of the contact, as that may be only 11 Å thick", "the search is short and can miss the lowest arrangement, and the barriers have no image lowering or band bending", "the k-mesh is shifted to leave out the zone's centre, so states at a band's very edge aren't sampled; a negative barrier means that the Fermi level lies in the band, and its size is rough", "VASP supplied the band edges' small steps from the k-mesh to the true extrema, and the spin–orbit shift"], "electron_barrier_eV": 3.08, "hole_barrier_eV": 2.53, "hse06_band_gap_eV": 5.61, "interface_energy_J_per_m2": 2.54, "values_are": "means over the cells", "cells_without_a_result": 0, "barrier_standard_error_eV": 0.19, "barrier_standard_error_is": "from the 0.27 eV by which such a contact's cells usually scatter", "chemical_potentials_against_the_elements_eV": {"Al": -1.63, "N": -1.63, "Rh": 0.0}, "cells": [{"contact_face": "(311)", "contact_strains_percent": [3.4, -0.2], "area_angstrom2": 61.8, "formula": "Al75N72Rh55", "electron_barrier_eV": 3.16, "hole_barrier_eV": 2.45, "interface_energy_J_per_m2": 2.47, "rough_electron_barriers_at_the_semiconductors_upper_and_lower_faces_from_the_field_in_its_middle_eV": [3.24, 3.08], "k_mesh": [4, 4, 1], "largest_force_eV_per_angstrom": 0.087, "relaxation_settled": true, "thickest_mixed_layer_angstrom": 0.0, "contact_atoms": 55, "contact_atoms_over_3.6_angstrom_from_the_semiconductors": 32, "structure_from_the_learned_potential": {"lattice_angstrom": [[-6.212, 0.0, 0.0], [-3.106, -9.947, 0.0], [-1.181, 3.049, 37.897]], "species": ["Rh", "Rh", "Rh", "Rh", "Rh", "Rh", "Rh", "Rh", "Rh", "Rh", "Rh", "Rh", "Rh", "Rh", "Rh", "Al", "Al", "Al", "Al", "N", "Al", "Al", "N", "N", "N", "N", "N", "N", "Al", "Al", "Al", "N", "Al", "Al", "Al", "N", "Al", "N", "N", "Al", "N", "N", "N", "N", "N", "Al", "Al", "Al", "Al", "Al", "N", "Al", "N", "Al", "N", "Al", "N", "Al", "N", "Al", "N", "Al", "N", "Al", "N", "Al", "N", "Al", "N", "Al", "N", "Al", "N", "Al", "N", "Al", "N", "Al", "N", "Al", "N", "Al", "N", "Al", "N", "Al", "N", "Al", "N", "Al", "N", "Al", "N", "Al", "N", "Al", "N", "Al", "N", "Al", "N", "Al", "N", "Al", "N", "Al", "N", "Al", "N", "Al", "N", "Al", "N", "Al", "N", "Al", "N", "Al", "N", "Al", "N", "Al", "N", "Al", "N", "Al", "N", "Al", "N", "Al", "Al", "N", "N", "Al", "Al", "N", "N", "N", "N", "Al", "Al", "Al", "Al", "N", "N", "Al", "Al", "N", "N", "N", "N", "Al", "Al", "N", "N", "Al", "Al", "N", "N", "Al", "Al", "Al", "Rh", "Rh", "Rh", "Rh", "Rh", "Rh", "Rh", "Rh", "Rh", "Rh", "Rh", "Rh", "Rh", "Rh", "Rh", "Rh", "Rh", "Rh", "Rh", "Rh", "Rh", "Rh", "Rh", "Rh", "Rh", "Rh", "Rh", "Rh", "Rh", "Rh", "Rh", "Rh", "Rh", "Rh", "Rh", "Rh", "Rh", "Rh", "Rh", "Rh"], "cartesian_positions_angstrom": [[-5.653, -4.772, -15.67], [-3.76, -6.739, -15.651], [-1.313, -2.677, -15.616], [-8.177, -8.727, -15.618], [-3.135, -0.776, -15.611], [-7.566, -6.394, -14.655], [-4.982, -2.472, -14.61], [-5.586, -8.389, -14.581], [-3.189, -4.404, -14.383], [-0.708, -0.297, -14.429], [-7.0, -4.181, -13.517], [-5.052, -5.966, -13.479], [-4.42, -0.039, -13.413], [-2.679, -2.083, -13.276], [-3.145, -7.876, -13.195], [-6.396, -2.001, -12.795], [-6.908, -7.653, -12.719], [-3.119, -5.0, -11.387], [-6.222, -4.97, -11.246], [-3.107, -6.894, -11.227], [-9.26, -9.81, -11.198], [-3.14, -0.037, -11.181], [-3.079, -1.89, -11.185], [-6.275, -6.88, -11.159], [-6.19, -1.762, -11.023], [-4.645, -4.381, -10.396], [-1.586, -4.389, -10.374], [-4.677, -9.332, -10.367], [-4.675, -7.456, -10.352], [-4.623, -2.486, -10.324], [-1.556, -2.487, -10.303], [-7.74, -9.302, -10.234], [-7.82, -7.426, -10.212], [-4.651, -4.964, -8.55], [-1.554, 0.004, -8.527], [-4.663, -6.863, -8.55], [-7.777, -4.95, -8.524], [-4.638, -1.905, -8.518], [-1.558, -1.897, -8.512], [-4.653, -0.01, -8.471], [-7.782, -6.836, -8.472], [-6.209, -4.374, -7.653], [-3.114, -4.375, -7.634], [-3.115, -9.349, -7.625], [-6.202, -9.345, -7.617], [-6.205, -2.476, -7.625], [-6.209, -7.445, -7.616], [-3.101, -2.48, -7.606], [-3.126, -7.448, -7.606], [-3.108, -4.96, -5.826], [-3.111, -6.858, -5.826], [-6.21, -4.957, -5.834], [-6.209, -6.856, -5.832], [-3.109, -9.936, -5.821], [-6.21, -1.888, -5.834], [-6.208, -9.934, -5.819], [-3.105, -1.885, -5.824], [-4.659, -7.446, -4.931], [-4.659, -9.345, -4.931], [-7.765, -7.446, -4.931], [-7.765, -9.345, -4.931], [-1.553, -2.472, -4.931], [-1.553, -4.371, -4.931], [-4.659, -2.472, -4.931], [-4.659, -4.371, -4.931], [-1.553, -4.959, -3.138], [-7.765, -6.858, -3.138], [-4.659, -4.959, -3.138], [-4.659, -6.858, -3.138], [-7.765, -9.932, -3.138], [-4.659, -1.885, -3.138], [-4.659, -9.932, -3.138], [-1.553, -1.885, -3.138], [-3.106, -7.446, -2.242], [-3.106, -9.345, -2.242], [-6.212, -7.446, -2.242], [-6.212, -9.345, -2.242], [-6.212, -2.472, -2.242], [-6.212, -4.371, -2.242], [-3.106, -2.472, -2.242], [-3.106, -4.371, -2.242], [-6.212, -4.959, -0.448], [-6.212, -6.858, -0.448], [-3.106, -4.959, -0.448], [-3.106, -6.858, -0.448], [-6.212, -9.932, -0.448], [-3.106, -1.885, -0.448], [-3.106, -9.932, -0.448], [-6.212, -1.885, -0.448], [-7.765, -7.446, 0.448], [-7.765, -9.345, 0.448], [-4.659, -7.446, 0.448], [-4.659, -9.345, 0.448], [-4.659, -2.472, 0.448], [-4.659, -4.371, 0.448], [-1.553, -2.472, 0.448], [-1.553, -4.371, 0.448], [-4.659, -4.959, 2.242], [-4.659, -6.858, 2.242], [-1.553, -4.959, 2.242], [-7.765, -6.858, 2.242], [-4.659, -9.932, 2.242], [-1.553, -1.885, 2.242], [-7.765, -9.932, 2.242], [-4.659, -1.885, 2.242], [-6.212, -7.446, 3.138], [-6.212, -9.345, 3.138], [-3.106, -7.446, 3.138], [-3.106, -9.345, 3.138], [-3.106, -2.472, 3.138], [-3.106, -4.371, 3.138], [-6.212, -2.472, 3.138], [-6.212, -4.371, 3.138], [-3.106, -4.959, 4.931], [-3.106, -6.858, 4.931], [-6.212, -4.959, 4.931], [-6.212, -6.858, 4.931], [-3.106, -9.932, 4.931], [-6.212, -1.885, 4.931], [-6.212, -9.932, 4.931], [-3.106, -1.885, 4.931], [-4.658, -7.446, 5.831], [-4.661, -9.343, 5.842], [-7.765, -7.455, 5.821], [-7.764, -9.351, 5.842], [-1.552, -2.466, 5.821], [-1.551, -4.365, 5.804], [-4.659, -2.469, 5.83], [-4.66, -4.37, 5.82], [-7.754, -4.962, 7.571], [-4.659, -4.956, 7.603], [-1.549, -1.871, 7.619], [-7.765, -6.863, 7.618], [-1.559, 0.023, 7.644], [-4.658, 0.013, 7.646], [-4.659, -1.885, 7.641], [-4.658, -6.861, 7.645], [-3.082, -4.36, 8.444], [-6.223, -4.37, 8.479], [-3.089, -2.459, 8.512], [-6.225, -2.472, 8.514], [-6.225, -7.465, 8.512], [-3.092, -7.462, 8.52], [-3.107, -9.35, 8.55], [-6.219, -9.352, 8.578], [-3.035, -4.96, 10.192], [-6.238, -4.962, 10.263], [-6.26, -6.845, 10.322], [-3.074, -1.852, 10.333], [-3.067, -6.839, 10.343], [-6.238, -1.874, 10.342], [-0.014, 0.018, 10.361], [-3.118, 0.028, 10.425], [-4.628, -4.344, 10.938], [-1.547, -4.329, 11.101], [-4.67, -7.408, 11.118], [-4.655, -2.457, 11.143], [-4.654, -9.266, 11.188], [-7.803, -9.373, 11.282], [-1.558, -2.469, 11.298], [-7.769, -7.485, 11.336], [-4.254, -4.779, 12.646], [-5.277, -0.482, 13.102], [-1.765, -4.607, 13.162], [-4.295, -8.758, 13.193], [-6.113, -6.587, 13.236], [-3.55, -2.479, 13.374], [-1.056, -2.137, 14.011], [-3.6, -6.374, 14.27], [-7.986, -8.171, 14.258], [-3.028, -0.183, 14.331], [-5.632, -4.127, 14.405], [-7.425, -5.845, 15.43], [-5.523, -7.832, 15.411], [-4.968, -1.834, 15.43], [-3.647, -9.861, 15.43], [-3.062, -3.947, 15.43], [-7.405, -9.45, 16.578], [-6.85, -3.469, 16.628], [-3.033, -7.505, 16.612], [-2.44, -1.531, 16.524], [-4.913, -5.502, 16.559], [-6.77, -7.115, 17.714], [-6.171, -1.155, 17.709], [-2.437, -5.135, 17.709], [-4.924, -9.113, 17.665], [-4.31, -3.15, 17.691], [-6.175, -4.767, 18.817], [-8.662, -8.756, 18.854], [-1.846, -2.766, 18.84], [-4.298, -6.773, 18.825], [-3.686, -0.793, 18.796], [-5.565, -2.43, 19.98], [-8.045, -6.42, 19.999], [-1.204, -0.427, 19.986], [-3.694, -4.412, 19.983], [-6.172, -8.396, 19.979], [-4.9, -0.092, 21.054], [-7.428, -4.071, 21.078], [-3.712, -8.02, 21.125], [-3.102, -2.0, 21.055], [-5.546, -6.04, 21.031]]}, "structure_relaxed_in_r2scan": {"lattice_angstrom": [[-6.212, 0.0, 0.0], [-3.106, -9.947, 0.0], [-1.218, 3.036, 37.915]], "species": ["Rh", "Rh", "Rh", "Rh", "Rh", "Rh", "Rh", "Rh", "Rh", "Rh", "Rh", "Rh", "Rh", "Rh", "Rh", "Al", "Al", "Al", "Al", "N", "Al", "Al", "N", "N", "N", "N", "N", "N", "Al", "Al", "Al", "N", "Al", "Al", "Al", "N", "Al", "N", "N", "Al", "N", "N", "N", "N", "N", "Al", "Al", "Al", "Al", "Al", "N", "Al", "N", "Al", "N", "Al", "N", "Al", "N", "Al", "N", "Al", "N", "Al", "N", "Al", "N", "Al", "N", "Al", "N", "Al", "N", "Al", "N", "Al", "N", "Al", "N", "Al", "N", "Al", "N", "Al", "N", "Al", "N", "Al", "N", "Al", "N", "Al", "N", "Al", "N", "Al", "N", "Al", "N", "Al", "N", "Al", "N", "Al", "N", "Al", "N", "Al", "N", "Al", "N", "Al", "N", "Al", "N", "Al", "N", "Al", "N", "Al", "N", "Al", "N", "Al", "N", "Al", "N", "Al", "N", "Al", "Al", "N", "N", "Al", "Al", "N", "N", "N", "N", "Al", "Al", "Al", "Al", "N", "N", "Al", "Al", "N", "N", "N", "N", "Al", "Al", "N", "N", "Al", "Al", "N", "N", "Al", "Al", "Al", "Rh", "Rh", "Rh", "Rh", "Rh", "Rh", "Rh", "Rh", "Rh", "Rh", "Rh", "Rh", "Rh", "Rh", "Rh", "Rh", "Rh", "Rh", "Rh", "Rh", "Rh", "Rh", "Rh", "Rh", "Rh", "Rh", "Rh", "Rh", "Rh", "Rh", "Rh", "Rh", "Rh", "Rh", "Rh", "Rh", "Rh", "Rh", "Rh", "Rh"], "cartesian_positions_angstrom": [[-5.593, -4.742, -15.698], [-3.723, -6.716, -15.654], [-1.276, -2.659, -15.629], [-8.126, -8.694, -15.647], [-3.11, -0.743, -15.634], [-7.521, -6.369, -14.645], [-4.965, -2.434, -14.617], [-5.564, -8.366, -14.589], [-3.155, -4.38, -14.412], [-0.681, -0.298, -14.454], [-6.958, -4.159, -13.559], [-5.034, -5.962, -13.522], [-4.401, -0.019, -13.449], [-2.632, -2.042, -13.321], [-3.113, -7.86, -13.239], [-6.369, -1.988, -12.784], [-6.876, -7.641, -12.721], [-3.125, -4.996, -11.398], [-6.237, -4.955, -11.269], [-3.112, -6.896, -11.233], [-9.266, -9.802, -11.193], [-3.147, -0.043, -11.194], [-3.077, -1.894, -11.19], [-6.28, -6.864, -11.145], [-6.195, -1.756, -11.008], [-4.656, -4.382, -10.393], [-1.594, -4.389, -10.363], [-4.684, -9.328, -10.36], [-4.682, -7.45, -10.356], [-4.624, -2.487, -10.326], [-1.56, -2.488, -10.298], [-7.743, -9.3, -10.228], [-7.822, -7.422, -10.214], [-4.657, -4.963, -8.562], [-1.559, 0.005, -8.537], [-4.665, -6.862, -8.547], [-7.782, -4.949, -8.534], [-4.64, -1.902, -8.515], [-1.562, -1.894, -8.506], [-4.656, -0.008, -8.478], [-7.785, -6.836, -8.468], [-6.212, -4.375, -7.653], [-3.118, -4.375, -7.634], [-3.118, -9.35, -7.624], [-6.204, -9.344, -7.616], [-6.207, -2.476, -7.629], [-6.211, -7.444, -7.62], [-3.105, -2.481, -7.608], [-3.129, -7.448, -7.609], [-3.109, -4.96, -5.832], [-3.111, -6.858, -5.826], [-6.211, -4.956, -5.84], [-6.21, -6.855, -5.832], [-3.11, -9.937, -5.825], [-6.21, -1.888, -5.835], [-6.208, -9.934, -5.823], [-3.106, -1.885, -5.823], [-4.659, -7.446, -4.931], [-4.659, -9.345, -4.931], [-7.765, -7.446, -4.931], [-7.765, -9.345, -4.931], [-1.553, -2.472, -4.931], [-1.553, -4.371, -4.931], [-4.659, -2.472, -4.931], [-4.659, -4.371, -4.931], [-1.553, -4.959, -3.138], [-7.765, -6.858, -3.138], [-4.659, -4.959, -3.138], [-4.659, -6.858, -3.138], [-7.765, -9.932, -3.138], [-4.659, -1.885, -3.138], [-4.659, -9.932, -3.138], [-1.553, -1.885, -3.138], [-3.106, -7.446, -2.242], [-3.106, -9.345, -2.242], [-6.212, -7.446, -2.242], [-6.212, -9.345, -2.242], [-6.212, -2.472, -2.242], [-6.212, -4.371, -2.242], [-3.106, -2.472, -2.242], [-3.106, -4.371, -2.242], [-6.212, -4.959, -0.448], [-6.212, -6.858, -0.448], [-3.106, -4.959, -0.448], [-3.106, -6.858, -0.448], [-6.212, -9.932, -0.448], [-3.106, -1.885, -0.448], [-3.106, -9.932, -0.448], [-6.212, -1.885, -0.448], [-7.765, -7.446, 0.448], [-7.765, -9.345, 0.448], [-4.659, -7.446, 0.448], [-4.659, -9.345, 0.448], [-4.659, -2.472, 0.448], [-4.659, -4.371, 0.448], [-1.553, -2.472, 0.448], [-1.553, -4.371, 0.448], [-4.659, -4.959, 2.242], [-4.659, -6.858, 2.242], [-1.553, -4.959, 2.242], [-7.765, -6.858, 2.242], [-4.659, -9.932, 2.242], [-1.553, -1.885, 2.242], [-7.765, -9.932, 2.242], [-4.659, -1.885, 2.242], [-6.212, -7.446, 3.138], [-6.212, -9.345, 3.138], [-3.106, -7.446, 3.138], [-3.106, -9.345, 3.138], [-3.106, -2.472, 3.138], [-3.106, -4.371, 3.138], [-6.212, -2.472, 3.138], [-6.212, -4.371, 3.138], [-3.106, -4.959, 4.931], [-3.106, -6.858, 4.931], [-6.212, -4.959, 4.931], [-6.212, -6.858, 4.931], [-3.106, -9.932, 4.931], [-6.212, -1.885, 4.931], [-6.212, -9.932, 4.931], [-3.106, -1.885, 4.931], [-4.658, -7.448, 5.835], [-4.661, -9.345, 5.842], [-7.766, -7.458, 5.822], [-7.764, -9.354, 5.843], [-1.552, -2.468, 5.825], [-1.55, -4.366, 5.802], [-4.66, -2.471, 5.834], [-4.66, -4.372, 5.821], [-7.753, -4.968, 7.57], [-4.66, -4.96, 7.606], [-1.548, -1.876, 7.618], [-7.767, -6.868, 7.615], [-1.56, 0.018, 7.646], [-4.659, 0.005, 7.648], [-4.662, -1.892, 7.641], [-4.656, -6.867, 7.646], [-3.08, -4.365, 8.436], [-6.226, -4.374, 8.474], [-3.089, -2.466, 8.513], [-6.226, -2.478, 8.527], [-6.229, -7.47, 8.514], [-3.09, -7.469, 8.532], [-3.107, -9.356, 8.546], [-6.22, -9.355, 8.569], [-3.033, -4.973, 10.185], [-6.237, -4.969, 10.26], [-6.268, -6.853, 10.309], [-3.071, -1.857, 10.315], [-3.062, -6.852, 10.345], [-6.24, -1.884, 10.349], [-0.018, 0.01, 10.361], [-3.12, 0.021, 10.418], [-4.625, -4.355, 10.917], [-1.546, -4.335, 11.101], [-4.679, -7.411, 11.109], [-4.644, -2.462, 11.15], [-4.655, -9.265, 11.19], [-7.808, -9.39, 11.271], [-1.566, -2.481, 11.299], [-7.76, -7.504, 11.359], [-4.246, -4.739, 12.637], [-5.293, -0.455, 13.129], [-1.773, -4.594, 13.178], [-4.325, -8.713, 13.204], [-6.101, -6.567, 13.272], [-3.552, -2.456, 13.396], [-1.068, -2.145, 14.094], [-3.612, -6.314, 14.308], [-7.996, -8.149, 14.284], [-3.03, -0.168, 14.364], [-5.601, -4.143, 14.428], [-7.413, -5.835, 15.449], [-5.527, -7.805, 15.436], [-4.96, -1.815, 15.453], [-3.664, -9.825, 15.432], [-3.059, -3.906, 15.444], [-7.411, -9.442, 16.603], [-6.838, -3.462, 16.634], [-3.048, -7.48, 16.628], [-2.446, -1.506, 16.571], [-4.92, -5.474, 16.604], [-6.795, -7.103, 17.736], [-6.179, -1.137, 17.724], [-2.452, -5.116, 17.71], [-4.934, -9.096, 17.681], [-4.314, -3.135, 17.719], [-6.176, -4.748, 18.84], [-8.674, -8.743, 18.857], [-1.846, -2.754, 18.855], [-4.298, -6.756, 18.841], [-3.678, -0.769, 18.817], [-5.555, -2.399, 19.974], [-8.039, -6.396, 19.988], [-1.208, -0.413, 19.996], [-3.692, -4.392, 19.997], [-6.165, -8.376, 19.989], [-4.906, -0.068, 21.068], [-7.431, -4.053, 21.08], [-3.706, -8.011, 21.111], [-3.102, -2.003, 21.064], [-5.547, -6.029, 21.05]]}}, {"contact_face": "(311)", "contact_strains_percent": [0.1, -3.3], "area_angstrom2": 46.3, "formula": "Al56N53Rh45", "electron_barrier_eV": 3.0, "hole_barrier_eV": 2.61, "interface_energy_J_per_m2": 2.61, "rough_electron_barriers_at_the_semiconductors_upper_and_lower_faces_from_the_field_in_its_middle_eV": [3.27, 2.73], "k_mesh": [6, 4, 1], "largest_force_eV_per_angstrom": 0.096, "relaxation_settled": true, "thickest_mixed_layer_angstrom": 0.0, "contact_atoms": 45, "contact_atoms_over_3.6_angstrom_from_the_semiconductors": 28, "structure_from_the_learned_potential": {"lattice_angstrom": [[3.106, 4.974, 0.0], [-6.212, 4.974, 0.0], [2.401, 0.658, 38.513]], "species": ["Rh", "Rh", "Rh", "Rh", "Rh", "Rh", "Rh", "Rh", "Rh", "Rh", "Rh", "Rh", "Al", "Al", "Al", "Al", "Al", "N", "N", "N", "N", "N", "Al", "N", "Al", "Al", "Al", "Al", "N", "Al", "N", "N", "N", "N", "N", "Al", "Al", "Al", "Al", "N", "Al", "N", "Al", "N", "Al", "N", "Al", "N", "Al", "N", "Al", "N", "Al", "N", "Al", "N", "Al", "N", "Al", "N", "Al", "N", "Al", "N", "Al", "N", "Al", "N", "Al", "N", "Al", "N", "Al", "N", "Al", "N", "Al", "N", "Al", "N", "Al", "N", "Al", "N", "Al", "N", "Al", "N", "Al", "N", "Al", "N", "Al", "N", "Al", "N", "Al", "N", "Al", "Al", "N", "N", "Al", "N", "Al", "Al", "N", "N", "Al", "N", "N", "N", "Al", "Al", "N", "Al", "Al", "N", "N", "Al", "Al", "Rh", "Rh", "Rh", "Rh", "Rh", "Rh", "Rh", "Rh", "Rh", "Rh", "Rh", "Rh", "Rh", "Rh", "Rh", "Rh", "Rh", "Rh", "Rh", "Rh", "Rh", "Rh", "Rh", "Rh", "Rh", "Rh", "Rh", "Rh", "Rh", "Rh", "Rh", "Rh", "Rh"], "cartesian_positions_angstrom": [[-4.54, 4.523, -15.999], [-0.663, 6.979, -15.988], [0.855, 2.021, -15.901], [0.122, 4.499, -15.915], [-2.205, 3.83, -14.882], [-3.808, 8.834, -14.868], [-2.968, 6.266, -14.781], [-1.41, 1.299, -14.756], [-1.453, 8.152, -13.812], [-0.685, 5.587, -13.657], [-5.266, 5.602, -13.581], [-0.003, 3.08, -13.291], [-3.769, 7.534, -12.836], [-2.43, 2.502, -12.805], [-6.18, 5.015, -11.285], [-0.018, 4.964, -11.26], [-3.155, 4.971, -11.264], [-3.154, 8.064, -11.169], [-3.046, 3.105, -11.146], [0.006, 3.104, -11.128], [-1.587, 5.586, -10.389], [1.56, 5.585, -10.38], [-1.555, 7.467, -10.355], [-4.656, 5.563, -10.303], [-4.687, 7.459, -10.248], [-1.51, 2.498, -10.238], [1.554, 4.982, -8.532], [-1.56, 4.992, -8.533], [-1.555, 8.041, -8.545], [-4.661, 4.961, -8.498], [1.548, 3.089, -8.494], [-1.544, 3.094, -8.487], [-0.001, 5.576, -7.65], [-0.005, 0.599, -7.633], [-3.107, 5.568, -7.631], [-0.006, 7.472, -7.617], [-3.102, 7.466, -7.616], [0.002, 2.499, -7.589], [-3.104, 4.986, -5.822], [-3.109, 3.086, -5.834], [-0.002, 0.011, -5.822], [-3.103, 8.06, -5.834], [-0.0, 4.992, -5.83], [0.001, 3.093, -5.82], [-1.553, 7.475, -4.931], [-1.553, 5.576, -4.931], [1.553, 2.501, -4.931], [-4.659, 5.576, -4.931], [-1.553, 2.501, -4.931], [1.553, 5.576, -4.931], [-1.553, 4.988, -3.138], [-1.553, 3.089, -3.138], [-4.659, 4.988, -3.138], [-1.553, 8.062, -3.138], [1.553, 4.988, -3.138], [1.553, 3.089, -3.138], [-3.106, 2.501, -2.242], [0.0, 5.576, -2.242], [-3.106, 7.475, -2.242], [-3.106, 5.576, -2.242], [0.0, 2.501, -2.242], [0.0, 0.602, -2.242], [0.0, 4.988, -0.448], [0.0, 3.089, -0.448], [-3.106, 4.988, -0.448], [-3.106, 3.089, -0.448], [0.0, 0.014, -0.448], [-3.106, 8.062, -0.448], [-1.553, 2.501, 0.448], [1.553, 5.576, 0.448], [-1.553, 7.475, 0.448], [-1.553, 5.576, 0.448], [1.553, 2.501, 0.448], [-4.659, 5.576, 0.448], [1.553, 4.988, 2.242], [1.553, 3.089, 2.242], [-1.553, 4.988, 2.242], [-1.553, 3.089, 2.242], [-4.659, 4.988, 2.242], [-1.553, 8.062, 2.242], [0.0, 2.501, 3.138], [0.0, 0.602, 3.138], [-3.106, 2.501, 3.138], [0.0, 5.576, 3.138], [-3.106, 7.475, 3.138], [-3.106, 5.576, 3.138], [0.0, 0.014, 4.931], [-3.106, 8.062, 4.931], [0.0, 4.988, 4.931], [0.0, 3.089, 4.931], [-3.106, 4.988, 4.931], [-3.106, 3.089, 4.931], [1.553, 2.497, 5.816], [-4.659, 5.572, 5.837], [-1.555, 2.503, 5.818], [1.553, 5.577, 5.831], [-1.551, 7.475, 5.825], [-1.553, 5.578, 5.839], [1.553, 4.982, 7.618], [-4.652, 4.983, 7.629], [-1.554, 3.1, 7.61], [1.549, 3.084, 7.612], [-1.553, 4.997, 7.635], [-1.548, 8.058, 7.631], [-0.01, 2.487, 8.479], [-3.114, 7.464, 8.494], [-0.008, 0.598, 8.521], [0.019, 5.591, 8.535], [0.017, 7.489, 8.516], [-3.108, 5.569, 8.556], [-0.044, 3.093, 10.248], [-3.102, 8.088, 10.285], [0.006, 4.975, 10.323], [-6.179, 5.008, 10.326], [-3.093, 3.117, 10.339], [-3.123, 5.005, 10.389], [-1.567, 7.446, 11.118], [-1.544, 5.592, 11.151], [-4.659, 5.688, 11.17], [1.534, 2.605, 11.196], [-1.549, 2.58, 11.279], [1.584, 5.336, 12.186], [-0.884, 5.572, 13.128], [-5.248, 5.546, 13.166], [0.177, 3.141, 13.282], [-1.353, 8.099, 13.429], [-2.156, 2.351, 14.199], [-3.706, 7.382, 14.292], [-2.978, 4.882, 14.424], [1.707, 4.863, 14.604], [0.161, 1.754, 15.503], [-0.677, 4.212, 15.57], [-1.412, 6.692, 15.566], [-2.235, 9.199, 15.622], [-2.972, 3.538, 16.717], [-3.734, 6.036, 16.722], [1.67, 3.515, 16.804], [0.916, 6.04, 16.749], [-1.407, 5.36, 17.878], [-2.184, 7.845, 17.904], [0.158, 0.393, 17.887], [-0.636, 2.866, 17.912], [0.146, 7.18, 19.047], [-3.725, 4.687, 19.046], [-4.498, 7.17, 19.07], [0.936, 4.688, 19.059], [-1.394, 4.011, 20.21], [-2.165, 6.505, 20.217], [-2.943, 8.99, 20.254], [-0.61, 1.528, 20.226], [0.178, 5.838, 21.316], [-3.726, 3.337, 21.392], [-4.468, 5.846, 21.329], [0.958, 3.344, 21.381]]}, "structure_relaxed_in_r2scan": {"lattice_angstrom": [[3.106, 4.974, 0.0], [-6.212, 4.974, 0.0], [2.446, 0.648, 38.547]], "species": ["Rh", "Rh", "Rh", "Rh", "Rh", "Rh", "Rh", "Rh", "Rh", "Rh", "Rh", "Rh", "Al", "Al", "Al", "Al", "Al", "N", "N", "N", "N", "N", "Al", "N", "Al", "Al", "Al", "Al", "N", "Al", "N", "N", "N", "N", "N", "Al", "Al", "Al", "Al", "N", "Al", "N", "Al", "N", "Al", "N", "Al", "N", "Al", "N", "Al", "N", "Al", "N", "Al", "N", "Al", "N", "Al", "N", "Al", "N", "Al", "N", "Al", "N", "Al", "N", "Al", "N", "Al", "N", "Al", "N", "Al", "N", "Al", "N", "Al", "N", "Al", "N", "Al", "N", "Al", "N", "Al", "N", "Al", "N", "Al", "N", "Al", "N", "Al", "N", "Al", "N", "Al", "Al", "N", "N", "Al", "N", "Al", "Al", "N", "N", "Al", "N", "N", "N", "Al", "Al", "N", "Al", "Al", "N", "N", "Al", "Al", "Rh", "Rh", "Rh", "Rh", "Rh", "Rh", "Rh", "Rh", "Rh", "Rh", "Rh", "Rh", "Rh", "Rh", "Rh", "Rh", "Rh", "Rh", "Rh", "Rh", "Rh", "Rh", "Rh", "Rh", "Rh", "Rh", "Rh", "Rh", "Rh", "Rh", "Rh", "Rh", "Rh"], "cartesian_positions_angstrom": [[-4.563, 4.523, -16.02], [-0.676, 6.976, -15.994], [0.84, 2.016, -15.916], [0.11, 4.491, -15.96], [-2.207, 3.828, -14.887], [-3.801, 8.824, -14.882], [-2.996, 6.258, -14.775], [-1.446, 1.304, -14.753], [-1.452, 8.147, -13.831], [-0.68, 5.608, -13.68], [-5.298, 5.593, -13.624], [0.002, 3.096, -13.338], [-3.768, 7.544, -12.84], [-2.448, 2.53, -12.804], [-6.166, 5.019, -11.302], [-0.018, 4.979, -11.286], [-3.141, 4.98, -11.221], [-3.155, 8.07, -11.159], [-3.038, 3.121, -11.124], [0.009, 3.123, -11.131], [-1.576, 5.595, -10.362], [1.567, 5.59, -10.384], [-1.553, 7.476, -10.356], [-4.656, 5.572, -10.286], [-4.688, 7.471, -10.248], [-1.501, 2.503, -10.242], [1.557, 4.989, -8.552], [-1.554, 4.997, -8.537], [-1.554, 8.048, -8.537], [-4.661, 4.968, -8.503], [1.549, 3.096, -8.485], [-1.54, 3.098, -8.48], [0.004, 5.579, -7.648], [-0.005, 0.602, -7.63], [-3.104, 5.57, -7.626], [-0.003, 7.476, -7.622], [-3.1, 7.47, -7.619], [0.005, 2.502, -7.592], [-3.104, 4.986, -5.825], [-3.108, 3.086, -5.831], [-0.003, 0.012, -5.827], [-3.104, 8.061, -5.831], [0.001, 4.993, -5.835], [0.001, 3.094, -5.817], [-1.553, 7.475, -4.931], [-1.553, 5.576, -4.931], [1.553, 2.501, -4.931], [-4.659, 5.576, -4.931], [-1.553, 2.501, -4.931], [1.553, 5.576, -4.931], [-1.553, 4.988, -3.138], [-1.553, 3.089, -3.138], [-4.659, 4.988, -3.138], [-1.553, 8.062, -3.138], [1.553, 4.988, -3.138], [1.553, 3.089, -3.138], [-3.106, 2.501, -2.242], [0.0, 5.576, -2.242], [-3.106, 7.475, -2.242], [-3.106, 5.576, -2.242], [0.0, 2.501, -2.242], [0.0, 0.602, -2.242], [0.0, 4.988, -0.448], [0.0, 3.089, -0.448], [-3.106, 4.988, -0.448], [-3.106, 3.089, -0.448], [0.0, 0.014, -0.448], [-3.106, 8.062, -0.448], [-1.553, 2.501, 0.448], [1.553, 5.576, 0.448], [-1.553, 7.475, 0.448], [-1.553, 5.576, 0.448], [1.553, 2.501, 0.448], [-4.659, 5.576, 0.448], [1.553, 4.988, 2.242], [1.553, 3.089, 2.242], [-1.553, 4.988, 2.242], [-1.553, 3.089, 2.242], [-4.659, 4.988, 2.242], [-1.553, 8.062, 2.242], [0.0, 2.501, 3.138], [0.0, 0.602, 3.138], [-3.106, 2.501, 3.138], [0.0, 5.576, 3.138], [-3.106, 7.475, 3.138], [-3.106, 5.576, 3.138], [0.0, 0.014, 4.931], [-3.106, 8.062, 4.931], [0.0, 4.988, 4.931], [0.0, 3.089, 4.931], [-3.106, 4.988, 4.931], [-3.106, 3.089, 4.931], [1.554, 2.498, 5.82], [-4.659, 5.573, 5.833], [-1.556, 2.505, 5.822], [1.554, 5.579, 5.824], [-1.552, 7.477, 5.83], [-1.553, 5.58, 5.833], [1.552, 4.988, 7.617], [-4.658, 4.989, 7.636], [-1.555, 3.107, 7.606], [1.551, 3.09, 7.606], [-1.552, 5.004, 7.638], [-1.552, 8.065, 7.628], [-0.007, 2.492, 8.476], [-3.116, 7.475, 8.506], [-0.011, 0.601, 8.521], [0.017, 5.606, 8.519], [0.014, 7.499, 8.517], [-3.11, 5.58, 8.543], [-0.021, 3.121, 10.223], [-3.107, 8.087, 10.29], [0.027, 5.0, 10.314], [-6.214, 5.017, 10.347], [-3.098, 3.135, 10.323], [-3.128, 5.019, 10.378], [-1.563, 7.461, 11.131], [-1.538, 5.598, 11.135], [-4.669, 5.691, 11.167], [1.527, 2.603, 11.201], [-1.528, 2.638, 11.236], [1.551, 5.438, 12.228], [-0.923, 5.562, 13.137], [-5.292, 5.51, 13.162], [0.138, 3.127, 13.292], [-1.385, 8.068, 13.458], [-2.186, 2.33, 14.296], [-3.734, 7.338, 14.339], [-2.988, 4.859, 14.441], [1.716, 4.838, 14.61], [0.156, 1.734, 15.531], [-0.669, 4.184, 15.591], [-1.42, 6.651, 15.58], [-2.241, 9.165, 15.633], [-2.983, 3.517, 16.746], [-3.737, 6.007, 16.758], [1.677, 3.486, 16.81], [0.918, 6.018, 16.746], [-1.397, 5.338, 17.903], [-2.18, 7.822, 17.922], [0.16, 0.37, 17.903], [-0.635, 2.843, 17.934], [0.157, 7.162, 19.064], [-3.718, 4.667, 19.073], [-4.488, 7.151, 19.08], [0.95, 4.67, 19.07], [-1.377, 3.99, 20.231], [-2.144, 6.488, 20.231], [-2.929, 8.977, 20.261], [-0.588, 1.515, 20.247], [0.203, 5.816, 21.347], [-3.702, 3.314, 21.411], [-4.443, 5.824, 21.36], [0.985, 3.32, 21.398]]}}], "notes_on_the_results": {"known_limit": "This design's search didn't favour stoichiometric faces.", "notes": ["the chemical potentials given are in the middle of the range that the two crystals allow; the search could add or remove atoms at those, as if from a reservoir, and the interface energy includes what that gained; had the two crystals been their only source, with pure elements left over, the same cells would give about 3.3 J/m², or less if those elements reacted in turn"]}, "run_times": ["structure search with the learned potential PET-MAD, 4 runs (97 to 202 atoms): 304 to 774 s each on 16 vCPUs (AMD EPYC, Intel Xeon).", "r²SCAN relaxation in our DFT code, 2 runs (154 to 202 atoms): 156 to 162 s each on 16 vCPUs (AMD EPYC, Intel Xeon).", "r²SCAN single point in our DFT code (202 atoms): 1,602 s on 16 vCPUs (AMD EPYC).", "r²SCAN single point in our DFT code (154 atoms): 277 s on 16 vCPUs (AMD EPYC)."]}